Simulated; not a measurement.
{"formula": "YNi3Ga2", "space_group": "P-62m", "property": "electric field gradients and quadrupole couplings", "method": {"name": "r²SCAN", "program": "our DFT code", "known_error": "In our tests on 74 crystals, 83 quadrupole couplings of various elements lay typically 10% from the measured ones, and within 25% four times in five, though small ones can be far off."}, "notes": ["The gradients are for atoms at rest. Vzz is the tensor's principal value of largest size. A coupling is the size of eQVzz/h, for the isotope's tabulated quadrupole moment Q (Stone, IAEA, INDC(NDS)-0833, 2021). A site's number counts its element's sites in the structure's order."], "caution": "Some of these results are doubtful; see the notes after them.", "structure": {"cell": {"a": 8.72, "c": 4.037}, "sites": [["Y", "1a", 0, 0, 0], ["Y", "2d", "1/3", "2/3", 0.5], ["Ni", "3g", 0.29, 0, 0.5], ["Ni", "6j", 0.1716, 0.7981, 0], ["Ga", "3f", 0.4772, 0, 0], ["Ga", "3g", 0.7282, 0, 0.5]], "relaxed_in": "r²SCAN", "starting_structure": "a guess, made by putting other elements into another crystal's structure, and relaxing or resizing it with learned potentials"}, "values": {"sites": {"Y1": {"Vzz_1e21_V_per_m2": 6.19, "asymmetry": 0.0}, "Y2": {"Vzz_1e21_V_per_m2": -1.8, "asymmetry": 0.0}, "Ni1": {"Vzz_1e21_V_per_m2": 3.39, "asymmetry": 0.34, "isotope": "61Ni", "quadrupole_coupling_size_MHz": 13.3, "highest_NQR_line_MHz": 6.77}, "Ni2": {"Vzz_1e21_V_per_m2": -3.04, "asymmetry": 0.95, "isotope": "61Ni", "quadrupole_coupling_size_MHz": 11.9, "highest_NQR_line_MHz": 6.8}, "Ga1": {"Vzz_1e21_V_per_m2": 8.49, "asymmetry": 0.12, "Vzz_axis": "along c", "isotope": "69Ga", "quadrupole_coupling_size_MHz": 35.1, "highest_NQR_line_MHz": 17.6}, "Ga2": {"Vzz_1e21_V_per_m2": 12.2, "asymmetry": 0.05, "Vzz_axis": "at right angles to c", "isotope": "69Ga", "quadrupole_coupling_size_MHz": 50.4, "highest_NQR_line_MHz": 25.2}}}, "ground_state": {"method": "r²SCAN", "program": "our DFT code", "energy_above_hull_meV_per_atom": 0, "magnetic_order": "none"}, "notes_on_the_results": {"notes": ["By Löwdin's projections, Ga1's p orbital along the axis of Vzz holds 0.77 electrons, and the two across it 0.93 each on average; Ga2's p orbital along the axis of Vzz holds 0.75 electrons, and the two across it 0.94 each on average. These counts move charge from anions to cations, so they compare only between sites with like neighbours, and to about 0.03 electron. In our tests an imbalance of under 0.2 electron followed the gradient poorly.", "The gradient at Ni1 and Ni2 is less sure than the known error says. In our repeats of gradients over 0.3 × 10²¹ V/m² that passed our other checks, our DFT code's and VASP's sizes differed by over a quarter at 17 of 48 sites of Ni and 12 of 44 of Ir, against 4% of all others.", "At Y1, Y2, Ni1 and Ni2, a coarser mesh of k-points may change the gradient by up to a quarter, or by 0.04 × 10²¹ V/m² where it is small.", "Where the asymmetry is near 1, Vzz's sign and axis say little."]}, "run_times": {"this_property": ["Our DFT code, r²SCAN single point with electric field gradients (18 atoms, 1,024 k-points): 31 s on 16 vCPUs (AMD EPYC).", "Our DFT code, r²SCAN single point with electric field gradients (18 atoms, 432 k-points): 80 s on 4 vCPUs (AMD EPYC).", "Our DFT code, r²SCAN single point (18 atoms, 432 k-points): 1.7 min on 4 vCPUs (AMD EPYC).", "Together these used 20 vCPU-minutes."]}}